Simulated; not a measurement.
{"series": "CHCHCHCHCCH*, on the clean faces of conductors", "what_changes": "the face", "about": "These values are gathered from the members' own records, and the series may have further members that aren't given here. A pair of members is compared in the methods that have both. The methods disagree on it if two put it in opposite orders, each by more than any stated margin, and it's otherwise too close to tell if one is within that margin. Signs are counted likewise. A percentage is null where the mean size is within the margin. Agreement between methods doesn't show that they're right.", "quantities": [{"quantity": "the energy of 6 CH4(g) → CHCHCHCHCCH* + 9.5 H2(g), in eV", "methods_and_checks": ["Plane-wave PAW DFT. rev-vdW-DF2 made the structures and vibrations, from starts that learned potentials proposed, and r²SCAN+rVV10, optB88-vdW and RPBE are single points on those structures. optB88-vdW is close kin to rev-vdW-DF2, so their agreement shows little, and RPBE has no dispersion, so it binds large fragments too weakly. A star marks what is adsorbed. Each fragment is alone in its cell on a clean face, where a film that grows is crowded and rough. Energies are electronic, with no zero-point energy unless they say so. Against 9 binding energies of H, O and small molecules on Ru, Rh and Ir, derived from measurements, the mean absolute error was 0.33 eV (29% of the mean size) in rev-vdW-DF2, 0.49 (43%) in r²SCAN+rVV10, 0.33 (29%) in optB88-vdW and 0.29 (25%) in RPBE. In rev-vdW-DF2, all of them were too strong. RPBE's error is mostly that of NH₃ and two alkanes, which it binds too weakly or not at all. In rev-vdW-DF2, 7 differences between them of over 0.2 eV (0.61 on average) were 25% off, and 100% had the right sign. So rev-vdW-DF2 missed our pass mark (0.2 eV and 25%, with differences under 50% off and 85% right in sign). Trends between faces are barely tested. No measured case had a halogen, a precursor or a large ligand, or was on Mo or a compound."], "members": [{"member": "Cu(111)", "rev-vdW-DF2": 8.56, "r²SCAN+rVV10": 8.86, "optB88-vdW": 8.66, "RPBE": 10.76}, {"member": "HfN(100)", "rev-vdW-DF2": 6.61, "r²SCAN+rVV10": 6.92, "optB88-vdW": 6.23, "RPBE": 8.35}, {"member": "Ir(100)", "rev-vdW-DF2": 3.87, "r²SCAN+rVV10": 4.3, "optB88-vdW": 4.08, "RPBE": 6.18}, {"member": "Mo(111)", "rev-vdW-DF2": 4.59, "r²SCAN+rVV10": 5.16, "optB88-vdW": 4.78, "RPBE": 6.82}, {"member": "PtSi(011)", "rev-vdW-DF2": 6.67, "r²SCAN+rVV10": 7.18, "optB88-vdW": 6.55, "RPBE": 8.13}, {"member": "TiN(100)", "rev-vdW-DF2": 8.65, "r²SCAN+rVV10": 9.27, "optB88-vdW": 8.35, "RPBE": 10.51}, {"member": "W(110)", "rev-vdW-DF2": 3.16, "r²SCAN+rVV10": 3.48, "optB88-vdW": 3.45, "RPBE": 5.33}, {"member": "θ-CuAl₂(001)", "rev-vdW-DF2": 6.14, "r²SCAN+rVV10": 6.86, "optB88-vdW": 5.92, "RPBE": 7.83}], "agreement": {"margin": 0.05, "all methods but RPBE": {"on_each_member's_sign": {"agree": 8, "disagree": 0}, "on_each_pair's_order": {"agree": 27, "disagree": 1}}, "all methods": {"on_each_member's_sign": {"agree": 8, "disagree": 0}, "on_each_pair's_order": {"agree": 26, "disagree": 2}}, "r²SCAN+rVV10 against rev-vdW-DF2": {"on_each_member's_sign": {"agree": 8, "disagree": 0}, "on_each_pair's_order": {"agree": 28, "disagree": 0}, "mean_difference": 0.472, "mean_absolute_difference_as_percent_of_the_mean_size": 7.8, "mean_absolute_difference_in_changes_between_members_as_percent_of_their_mean_size": 7.8}, "optB88-vdW against rev-vdW-DF2": {"on_each_member's_sign": {"agree": 8, "disagree": 0}, "on_each_pair's_order": {"agree": 27, "disagree": 1}, "mean_difference": -0.0288, "mean_absolute_difference_as_percent_of_the_mean_size": 3.8, "mean_absolute_difference_in_changes_between_members_as_percent_of_their_mean_size": 12.7}, "RPBE against rev-vdW-DF2": {"on_each_member's_sign": {"agree": 8, "disagree": 0}, "on_each_pair's_order": {"agree": 26, "disagree": 2}, "mean_difference": 1.96, "mean_absolute_difference_as_percent_of_the_mean_size": 32.5, "mean_absolute_difference_in_changes_between_members_as_percent_of_their_mean_size": 15.1}}}]}